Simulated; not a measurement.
{"molecule": "MoMe(CO)", "what": "The cross section and rate for the ionisation of carbonyl(methyl)molybdenum by electrons, with its polarisability, in the gas", "formula": "C2H3MoO", "ligands": {"Me": "methyl", "CO": "carbonyl"}, "about": "Each species is calculated as one molecule in vacuum, in its lowest form found. Molecules are chosen to fill series, and some have never been made.", "series": ["The ions of MMe(CO), in the gas", "The ions of Mo(CO)X, in the gas", "The ions of MoMe(CO)ₙ, in the gas"], "method": {"structure": "The lowest form found of the neutral, a sextet, from starts that the learned potential OrbMol-v2 proposed. It was relaxed in ωB97X-D3(BJ), in PySCF.", "cross_section": "The binary-encounter-Bethe (BEB) model of Kim and Rudd (Phys. Rev. A 50, 3954), a formula with no fitted constant, on the binding and kinetic energies of Hartree–Fock orbitals from PySCF 2.15.1. Those are in def2-TZVP. The level with the largest share (98%) of the orbital that ωB97X-D3(BJ)'s ion lacks is moved to ωB97M-V's vertical ionisation energy, as is any that lies above that, and the others keep Hartree–Fock's energies, which are often too deep. The rates depend strongly on those levels, so they're rougher than the peak. It's the total over all the ions that a collision gives, but leaves out excitation followed by autoionisation. Orbitals of like energies are listed together. Atoms beyond Ne have that basis uncontracted, and SBKJC core potentials, after Huo and Kim (Chem. Phys. Lett. 319, 576). Ionisation from those cores is left out.", "on_G₀W₀'s_levels": "The same sum, on ωB97X-D3(BJ)'s orbitals in that basis, with their binding energies from PySCF's G₀W₀ (density-fitted, by analytic continuation), and with no level moved. Each estimates a band of the photoelectron spectrum, without spin–orbit coupling, though beyond about 20 eV a real band often breaks up into satellites. Levels that DFT puts deeper than 40 eV only keep DFT's energies, and are marked so. A level's make-up is Löwdin's, in the free atoms' orbitals. Each spin has levels of its own, which only roughly stand for the ion's multiplets.", "dipole_and_polarisability": "ωB97M-V without its VV10 term, in PySCF, with all electrons in x2c-TZVPPall and diffuse functions. The polarisability is the electronic part alone, from the dipole in small static fields."}, "checks_against_measurements": ["On 1 measured peak cross section of a transition metal's compound, BEB on Hartree–Fock's levels is off by 0.30 Å² (2.0%), but that is too few to judge. BEB on G₀W₀'s levels is off by 9.7%.", "The rates, and the cross sections away from the peak, aren't checked.", "On 23 measured first photoelectron bands of transition metals' compounds (mostly closed shells), G₀W₀ is off by a mean of 0.25 eV (2.6%) and at most 0.7 eV, which passes the limit of 5% that was set beforehand. Their deeper levels aren't checked.", "On 16 measured polarisabilities (of hydrides, halides, three metallocenes and OsO4), ωB97M-V is off by a mean of 0.31 Å³ (3.6%), which passes the limit of 6% that was set beforehand, as do its trends. It had no case like this one, so this counts as unchecked."], "vertical_ionisation_energy_eV": {"ωB97M-V": 7.55, "PBE0-D3(BJ)": 7.72, "r²SCAN-D4": 7.85, "B2GP-PLYP-D3(BJ)": 7.64, "CCSD(T)": 7.76}, "Hartree–Fock_orbitals_[binding_eV,kinetic_eV,electrons]": [[7.9, 23.2, 1, "moved to the ionisation energy"], [9.6, 32.3, 1], [9.8, 47.6, 2], [10.0, 38.0, 1], [10.4, 51.9, 2], [13.5, 25.0, 4], [17.5, 46.3, 1], [17.7, 51.8, 2], [18.1, 44.6, 1], [18.6, 54.9, 2], [22.7, 69.8, 2], [23.6, 33.2, 2], [42.0, 78.2, 2], [45.3, 50.9, 3], [52.6, 49.2, 3], [77.5, 33.1, 1], [83.0, 32.3, 1], [303.3, 435.9, 2], [310.2, 436.2, 2], [563.1, 794.4, 2]], "BEB_cross_section_Å²": {"8 eV": 0.0689, "10 eV": 0.443, "12 eV": 1.35, "15 eV": 2.83, "20 eV": 5.18, "30 eV": 8.45, "50 eV": 10.9, "70 eV": 11.4, "100 eV": 11.1, "200 eV": 8.89, "500 eV": 5.27, "1000 eV": 3.22}, "its_peak": {"eV": 72, "Å²": 11.4}, "BEB_rate_coefficient_for_Maxwellian_electrons_m³_per_s": {"kT = 2 eV": {"value": 6.9e-16, "with_the_methods'_highest_and_lowest_ionisation_energies": [6.2e-16, 6.9e-16]}, "kT = 3 eV": {"value": 4.1e-15, "with_the_methods'_highest_and_lowest_ionisation_energies": [3.9e-15, 4.1e-15]}, "kT = 5 eV": {"value": 2.1e-14, "with_the_methods'_highest_and_lowest_ionisation_energies": [2e-14, 2.1e-14]}, "kT = 10 eV": {"value": 9.1e-14, "with_the_methods'_highest_and_lowest_ionisation_energies": [8.9e-14, 9.1e-14]}}, "on_G₀W₀'s_levels": {"G₀W₀_levels_[binding_eV,kinetic_eV,electrons,make-up]": [[7.9, 25.6, 1, "45% Mo 5s, 32% Mo 4d"], [8.6, 48.4, 2, "77% Mo 4d"], [8.8, 51.7, 2, "99% Mo 4d"], [8.9, 33.8, 1, "74% C 2p"], [9.4, 38.4, 1, "56% C 2p, 29% Mo 4d"], [12.9, 25.4, 4, "56% C 2p, 37% H 1s"], [15.3, 46.5, 1, "33% C 2s, 29% C 2p"], [15.9, 47.0, 1, "28% C 2s, 28% C 2p"], [16.3, 53.7, 2, "68% O 2p, 29% C 2p"], [16.7, 54.7, 2, "69% O 2p, 28% C 2p"], [19.6, 69.9, 2, "55% O 2p, 20% O 2s"], [20.7, 33.5, 2, "50% C 2s, 41% H 1s"], [35.6, 79.3, 2, "57% O 2s"], [42.6, 50.6, 3, "99% Mo 4p", "DFT's"], [45.9, 49.9, 3, "99% Mo 4p", "DFT's"], [70.1, 33.2, 1, "98% Mo 4s", "DFT's"], [72.8, 33.0, 1, "98% Mo 4s", "DFT's"], [280.5, 435.5, 4, "99% C 1s", "DFT's"], [525.9, 793.7, 2, "100% O 1s", "DFT's"]], "BEB_cross_section_Å²": {"8 eV": 0.018, "10 eV": 0.796, "12 eV": 1.92, "15 eV": 3.67, "20 eV": 6.42, "30 eV": 10.1, "50 eV": 12.7, "70 eV": 13.2, "100 eV": 12.7, "200 eV": 10.1, "500 eV": 5.93, "1000 eV": 3.6}, "its_peak": {"eV": 70, "Å²": 13.2}, "BEB_rate_coefficient_for_Maxwellian_electrons_m³_per_s": {"kT = 2 eV": 9.3e-16, "kT = 3 eV": 5.4e-15, "kT = 5 eV": 2.7e-14, "kT = 10 eV": 1.1e-13}, "agreement": "Its first level, at 7.86 eV, is 4% above ωB97M-V's vertical ionisation energy. Its peak is 15% above that on Hartree–Fock's levels, and its rate at kT = 3 eV is 32% above theirs."}, "in_ωB97M-V": {"dipole_moment_D": 1.83, "mean_polarisability_Å³": 12.7}, "atoms_in_ωB97X-D3(BJ)_Å": "Mo 0.000 0.000 0.000; C -0.320 -1.184 1.803; H 0.437 -1.971 1.924; H -1.297 -1.687 1.803; H -0.283 -0.572 2.715; C 0.326 1.166 -1.781; O 0.501 1.781 -2.719", "run_times": ["ωB97X-D3(BJ) relaxations of a neutral species, with its vibrations, and its single points in four functionals and with spin–orbit coupling, and its ions at that structure, its Hartree–Fock orbitals and its dipole in small fields, in PySCF (7 atoms): 1,445 s on 4 vCPUs (AMD EPYC).", "ωB97X-D3(BJ) single points of a neutral and its cation, with the neutral's Hartree–Fock orbitals and G0W0 levels, in PySCF (7 atoms): 53 s on 4 vCPUs (Intel Xeon)."]}